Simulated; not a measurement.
{"formula": "C12H12Cl3NO2", "space_group": "P-1", "property": "orbital make-up of the electronic states", "method": {"name": "r²SCAN+rVV10, with Löwdin's projections of the states", "program": "our DFT code", "known_error": "In our tests on 61 crystals, our DFT code and VASP agreed within 0.05 eV on a centre and 1 point on a share nine times in ten, but another choice of orbitals often changes a share by 10 to 60% of itself, and typically moves a centre by 0.1 eV, or by 0.3 for an early metal's d and 0.7 for a metal's p."}, "notes": ["Our DFT code projects the states on free atoms' orbitals, made orthogonal by Löwdin's method, and our own script averages over energy, so counts and shares are approximate.", "A shell's centre is the mean energy of the middle 80% of its filled states, over all its element's atoms, and its marks are the means around their 10% and 90% points. Its count includes its share of the bonds, so a formally empty shell has one too.", "Energies are from the valence-band top, and states are counted down to −12 eV. A shell may have gaps between its marks, so its centre is a mean and needn't be a level. Weight in a distant band can pull a mark far out, and the centre too.", "The shares of the highest filled and the lowest empty state are means over any states that are degenerate with them. Those within 0.3 eV can differ, since a flatter band nearby can outweigh that state.", "The rest of the states lies in shells that aren't named, such as most elements' outer s, or in no orbital, as between the atoms."], "caution": "Some of these results are doubtful; see the notes after them.", "structure": {"cell": {"a": 6.79, "b": 9.192, "c": 10.514, "alpha": 71.54, "beta": 84.14, "gamma": 83.84}, "sites": [["C", "2i", 0.0279, 0.4507, 0.2861], ["C", "2i", 0.0371, 0.7744, 0.5038], ["C", "2i", 0.0607, 0.4349, 0.8386], ["C", "2i", 0.1224, 0.659, 0.6281], ["C", "2i", 0.2196, 0.101, 0.9716], ["C", "2i", 0.2711, 0.937, 0.0153], ["C", "2i", 0.2739, 0.1963, 0.8449], ["C", "2i", 0.3041, 0.5641, 0.5903], ["C", "2i", 0.371, 0.8682, 0.9121], ["C", "2i", 0.3683, 0.1213, 0.7416], ["C", "2i", 0.3888, 0.4496, 0.7144], ["C", "2i", 0.4195, 0.9536, 0.7851], ["H", "2i", -0.0165, 0.7155, 0.4401], ["H", "2i", 0.0469, 0.6464, 0.1079], ["H", "2i", 0.0812, 0.5149, 0.3459], ["H", "2i", 0.0875, 0.1525, 0.4698], ["H", "2i", 0.0994, 0.4969, 0.9051], ["H", "2i", 0.1504, 0.8486, 0.4436], ["H", "2i", 0.1579, 0.3876, 0.2521], ["H", "2i", 0.1704, 0.7227, 0.6907], ["H", "2i", 0.2629, 0.5021, 0.5247], ["H", "2i", 0.4188, 0.6394, 0.5351], ["H", "2i", 0.4364, 0.5133, 0.7768], ["H", "2i", 0.5172, 0.3786, 0.6916], ["O", "2i", 0.2443, 0.8552, 0.1323], ["O", "2i", 0.3857, 0.1953, 0.6234], ["N", "2i", 0.2387, 0.3505, 0.7988], ["Cl", "2i", 0.1141, 0.1708, 0.0996], ["Cl", "2i", 0.4162, 0.6734, 0.9659], ["Cl", "2i", 0.474, 0.1212, 0.3367]], "relaxed_in": "r²SCAN+rVV10", "starting_structure": "a measured one from the Crystallography Open Database"}, "values": {"filled_shells": {"C 2p": {"electrons_per_atom": 2.6, "centre_eV": -5.25, "lower_mark_eV": -9.5, "upper_mark_eV": -1.9}, "H 1s": {"electrons_per_atom": 0.7, "centre_eV": -4.98, "lower_mark_eV": -10.0, "upper_mark_eV": -2.2}, "O 2p": {"electrons_per_atom": 4.5, "centre_eV": -3.86, "lower_mark_eV": -7.1, "upper_mark_eV": -1.3}, "N 2p": {"electrons_per_atom": 3.3, "centre_eV": -5.29, "lower_mark_eV": -10.7, "upper_mark_eV": -0.1}, "Cl 3p": {"electrons_per_atom": 5.0, "centre_eV": -3.78, "lower_mark_eV": -7.1, "upper_mark_eV": -1.8}}, "shares_within_0.3_eV_of_the_valence_band_top_percent": {"C 2p": 39, "N 2p": 31, "Cl 3p": 14, "O 2p": 8, "H 1s": 5, "the rest": 3}, "shares_within_0.3_eV_of_the_conduction_band_bottom_percent": {"C 2p": 50, "O 2p": 28, "N 2p": 13, "Cl 3p": 5, "H 1s": 2, "the rest": 3}, "shares_of_the_highest_filled_state_percent": {"C 2p": 44, "N 2p": 24, "Cl 3p": 17, "O 2p": 9, "H 1s": 4, "the rest": 2}, "shares_of_the_lowest_empty_state_percent": {"C 2p": 50, "O 2p": 28, "N 2p": 12, "Cl 3p": 5, "H 1s": 2, "the rest": 2}}, "ground_state": {"method": "r²SCAN+rVV10", "program": "our DFT code", "energy_above_hull_meV_per_atom": 303, "magnetic_order": "none"}, "notes_on_the_results": {"notes": ["What a shell has below the lowest energy that is counted, as in the 2s bands of N, O and F, is left out, so its count can be short. That limit may run through a band here, so the marks and centres of H 1s and N 2p may depend on it.", "The remaining notes are on the crystal's structure and ground state.", "Its volume ends 5% smaller than in the measured structure from which it began. The calculation leaves out thermal and zero-point expansion.", "In our tests on crystals of molecules, so narrow a gap in r²SCAN+rVV10 was typically 25 to 40% narrower than HSE06's, which may itself be too narrow."]}, "run_times": {"this_property": ["Our DFT code, r²SCAN+rVV10 single point with density of states (60 atoms, 36 k-points, 378-point k-mesh for the density of states): 2.2 min on 16 vCPUs (AMD EPYC)."]}}